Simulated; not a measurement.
{"formula": "ZrNiSi2", "space_group": "Immm", "property": "electric field gradients and quadrupole couplings", "method": {"name": "r²SCAN", "program": "our DFT code", "known_error": "In our tests on 74 crystals, 83 quadrupole couplings of various elements lay typically 10% from the measured ones, and within 25% four times in five, though small ones can be far off."}, "notes": ["The gradients are for atoms at rest. Vzz is the tensor's principal value of largest size. A coupling is the size of eQVzz/h, for the isotope's tabulated quadrupole moment Q (Stone, IAEA, INDC(NDS)-0833, 2021). A site's number counts its element's sites in the structure's order.", "The gradient at Ni is less sure than the known error says. In our repeats of gradients over 0.3 × 10²¹ V/m² that passed our other checks, our DFT code's and VASP's sizes differed by over a quarter at 17 of 48 sites of Ni and 12 of 44 of Ir, against 4% of all others."], "structure": {"cell": {"a": 3.867, "b": 7.965, "c": 15.253}, "sites": [["Zr", "4g", 0, 0.2498, 0], ["Zr", "4i", 0, 0, 0.2], ["Ni", "8l", 0, 0.2494, 0.3527], ["Si", "4i", 0, 0, 0.4218], ["Si", "4j", 0.5, 0, 0.0745], ["Si", "8l", 0, 0.3395, 0.2004]], "relaxed_in": "r²SCAN", "starting_structure": "a calculated one from the Alexandria database"}, "values": {"sites": {"Zr1": {"Vzz_1e21_V_per_m2": 3.87, "asymmetry": 0.35, "isotope": "91Zr", "quadrupole_coupling_size_MHz": 16.5, "highest_NQR_line_MHz": 4.83}, "Zr2": {"Vzz_1e21_V_per_m2": -5.84, "asymmetry": 0.0, "isotope": "91Zr", "quadrupole_coupling_size_MHz": 24.9, "highest_NQR_line_MHz": 7.46}, "Ni": {"Vzz_1e21_V_per_m2": -1.27, "asymmetry": 0.72, "Vzz_axis": "along a", "isotope": "61Ni", "quadrupole_coupling_size_MHz": 4.99, "highest_NQR_line_MHz": 2.71}, "Si1": {"Vzz_1e21_V_per_m2": -4.48, "asymmetry": 0.12}, "Si2": {"Vzz_1e21_V_per_m2": 0.96, "asymmetry": 0.37}, "Si3": {"Vzz_1e21_V_per_m2": 4.84, "asymmetry": 0.02}}}, "ground_state": {"method": "r²SCAN", "program": "our DFT code", "energy_above_hull_meV_per_atom": 43, "magnetic_order": "none"}, "notes_on_the_results": {"notes": ["By Löwdin's projections, Ni's d orbitals hold 8.88 electrons, and dxy + dx²−y² − (dxz + dyz)/2 − dz² is −0.02, with z along the axis of Vzz. These counts move charge from anions to cations, so they compare only between sites with like neighbours, and to about 0.03 electron. A positive imbalance makes Vzz more positive, but uneven p orbitals, which aren't counted, often outweigh it.", "At Zr1, Zr2, Si1, Si2 and Si3, a coarser mesh of k-points may change the gradient by up to a quarter, or by 0.04 × 10²¹ V/m² where it is small.", "The remaining notes are on the crystal's structure and ground state.", "Another structure of this formula, one from Alexandria in space group Cmcm, lies 34 meV per atom below the crystal."]}, "run_times": {"this_property": ["Our DFT code, r²SCAN single point with electric field gradients, 2 runs (16 atoms): 14 s (1,080 k-points) and 16 s (400 k-points) on 16 vCPUs.", "Our DFT code, r²SCAN single point (16 atoms, 400 k-points): 28 s on 16 vCPUs (Intel Xeon).", "Together these used 15 vCPU-minutes."]}}